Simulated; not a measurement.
{"material": "amorphous Fe₆₈W₁₂Hf₁₁P₉", "nominal_atomic_percent": {"Fe": 68.0, "Hf": 11.0, "P": 9.0, "W": 12.0}, "how_its_cells_were_made": "The learned potential PET-OMat-S 1.0 cooled 4 melts of about 100 atoms (starting temperature 2100 to 2500 K) at 23 to 28 K/ps, with its pressure corrected to DFT's, to 45% of their starting temperature, and then to 300 K in a few ps. VASP, in r²SCAN at one k-point, with collinear spin from a ferromagnetic start, then relaxed each glass's atoms and volume at 0 K. So fast a quench leaves more disorder than a real glass has, and the composition may really crystallise or unmix.", "cell": "Number 3 of 4. One cell's values scatter about the glass's.", "atoms_in_the_cell": {"Fe": 67, "Hf": 11, "P": 8, "W": 12}, "structure": {"method": "A learned potential's quench, relaxed in r²SCAN by VASP.", "cubic_cell_side_angstrom": 10.947, "positions_angstrom": {"Fe": [[1.54, 3.68, 6.78], [8.19, 3.39, 7.39], [0.41, 6.42, 9.92], [9.8, 8.42, 10.47], [4.23, 0.92, 1.36], [6.06, 9.35, 8.4], [0.01, 3.9, 3.02], [0.24, 2.46, 0.98], [8.18, 10.9, 3.06], [4.91, 3.41, 1.04], [3.99, 7.37, 1.36], [5.71, 9.69, 1.53], [1.22, 9.98, 3.13], [1.9, 0.57, 1.29], [1.66, 5.57, 2.74], [2.74, 7.76, 3.33], [8.54, 1.38, 5.74], [1.15, 4.04, 9.24], [6.26, 5.53, 6.38], [9.82, 8.84, 3.78], [3.36, 4.02, 8.27], [0.03, 5.3, 5.19], [8.08, 3.74, 4.9], [1.08, 9.52, 10.29], [4.87, 2.46, 3.23], [8.57, 9.13, 8.29], [9.43, 6.76, 8.61], [6.41, 7.32, 1.83], [0.5, 4.82, 0.74], [9.94, 10.65, 9.38], [5.0, 0.55, 7.8], [0.78, 1.58, 3.33], [10.25, 0.17, 4.47], [0.15, 8.57, 8.26], [7.43, 7.39, 7.3], [7.85, 10.08, 10.73], [1.21, 1.25, 5.86], [5.73, 0.11, 3.71], [6.16, 1.57, 5.91], [1.13, 10.73, 8.11], [5.19, 8.22, 3.99], [4.92, 8.58, 10.46], [5.06, 1.99, 9.78], [5.73, 3.8, 4.94], [6.74, 4.19, 2.25], [9.2, 1.62, 10.52], [8.7, 5.5, 6.35], [2.58, 7.67, 10.0], [8.98, 3.32, 1.12], [2.87, 9.39, 1.08], [3.0, 1.09, 4.02], [0.74, 1.18, 10.06], [2.16, 3.52, 4.51], [3.89, 4.91, 6.14], [3.69, 9.91, 3.2], [9.95, 10.53, 6.82], [5.75, 3.44, 7.75], [5.8, 5.78, 0.28], [3.61, 7.38, 5.69], [10.49, 4.79, 7.57], [4.63, 10.11, 5.7], [7.45, 5.41, 8.78], [10.15, 6.38, 3.1], [9.29, 2.06, 3.1], [8.61, 8.51, 1.59], [0.72, 7.45, 4.44], [2.33, 1.87, 8.24]], "Hf": [[8.8, 5.97, 0.65], [4.47, 5.43, 3.16], [7.66, 6.58, 4.19], [0.7, 7.7, 1.41], [7.47, 9.77, 5.8], [7.55, 0.96, 8.48], [4.79, 6.47, 8.52], [6.91, 1.4, 1.19], [10.23, 10.77, 1.37], [1.49, 9.41, 5.69], [1.69, 6.48, 7.44]], "P": [[7.2, 8.98, 3.29], [4.77, 4.26, 9.91], [8.83, 4.59, 2.96], [5.68, 10.83, 10.24], [2.98, 0.17, 6.88], [2.27, 5.81, 4.86], [5.5, 8.1, 6.5], [7.1, 1.97, 3.85]], "W": [[2.9, 5.36, 0.17], [3.39, 8.94, 7.95], [7.13, 3.59, 10.33], [7.25, 7.67, 9.99], [9.84, 7.77, 6.2], [10.51, 1.99, 7.94], [2.75, 2.64, 10.61], [10.42, 2.91, 5.43], [9.69, 3.96, 9.73], [3.82, 2.36, 6.14], [3.21, 10.89, 9.84], [2.54, 3.14, 2.14]]}}, "density": {"method": "The volume that VASP's r²SCAN gave after the learned potential's quench.", "known_error": "Against 31 measured amorphous metals it was 3% high on average, and its root-mean-square error in a change was 9%.", "g_per_cm3": 10.3}}